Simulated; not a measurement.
{"formula": "HfV4S8", "space_group": "P6_3/mmc", "property": "electric field gradients and quadrupole couplings", "method": {"name": "r²SCAN", "program": "dft", "known_error": "In our tests on 74 crystals, none a known magnet or with a U, 83 quadrupole couplings lay typically 10% from the measured ones, but small ones can be far off, and in four salts with nearly degenerate d orbitals Fe's Mössbauer splittings were mostly 1.6 to 3 times too large."}, "notes": ["The gradients are for atoms at rest. Vzz is the tensor's principal value of largest size. A coupling is the size of eQVzz/h, for the isotope's tabulated quadrupole moment Q (Stone, IAEA, INDC(NDS)-0833, 2021). A site's number counts its element's sites in the structure's order.", "Spin–orbit coupling is left out, which can move the gradients at and beside Hf. In our tests it moved some heavy elements' by next to nothing, and Bi's in Bi₂Se₃ by over half.", "The remaining notes are on the crystal's structure and ground state.", "A non-collinear magnetic order, of which none was calculated, may be lower.", "r²SCAN can choose the wrong magnetic order, or give one to a crystal that really has none."], "caution": "Some of these results are doubtful; see the notes after them.", "structure": {"cell": {"a": 6.519, "c": 12.458}, "sites": [["Hf", "2a", 0, 0, 0], ["V", "2b", 0, 0, 0.25], ["V", "6h", 0.4916, 0.9832, 0.25], ["S", "4f", "1/3", "2/3", 0.1297], ["S", "12k", 0.1683, 0.3366, 0.6328]], "relaxed_in": "r²SCAN", "starting_structure": "a guess, made by putting other elements into a known structure and scaling its cell"}, "values": {"sites": {"Hf": {"Vzz_1e21_V_per_m2": -23.0, "asymmetry": 0.02, "isotope": "177Hf", "quadrupole_coupling_size_MHz": 1876, "highest_NQR_line_MHz": 402}, "V1": {"Vzz_1e21_V_per_m2": -3.45, "asymmetry": 0.72, "Vzz_axis": "along c", "isotope": "51V", "quadrupole_coupling_size_MHz": 4.34, "highest_NQR_line_MHz": 0.88}, "V2": {"Vzz_1e21_V_per_m2": 4.33, "asymmetry": 0.19, "isotope": "51V", "quadrupole_coupling_size_MHz": 5.44, "highest_NQR_line_MHz": 1.16}, "S1": {"Vzz_1e21_V_per_m2": -4.59, "asymmetry": 0.07, "isotope": "33S", "quadrupole_coupling_size_MHz": 7.7, "highest_NQR_line_MHz": 3.85}, "S2": {"Vzz_1e21_V_per_m2": 1.36, "asymmetry": 0.93, "isotope": "33S", "quadrupole_coupling_size_MHz": 2.29, "highest_NQR_line_MHz": 1.3}}}, "ground_state": {"method": "r²SCAN", "program": "dft", "energy_above_hull_meV_per_atom": 113, "magnetic_order": "antiferromagnetic"}, "notes_on_the_results": {"notes": ["By Löwdin's projections, V1's d orbitals hold 3.91 electrons, and dxy + dx²−y² − (dxz + dyz)/2 − dz² is −0.07, with z along the axis of Vzz; V2's d orbitals hold 3.88 electrons, and dxy + dx²−y² − (dxz + dyz)/2 − dz² is +0.14, with z along the axis of Vzz. These counts move charge from anions to cations, so they compare only between sites with like neighbours, and to about 0.03 electron. A positive imbalance makes Vzz more positive, but uneven p orbitals, which aren't counted, often outweigh it.", "The gradients are those of the magnetic state, whose order, uneven filling of the orbitals or slight distortion can give a site a gradient or an asymmetry that the structure's symmetry forbids. Where it makes a site's atoms differ, the largest is given. Vzz runs from −3.17 to +4.33 at V2 and from −1.34 to +1.36 at S2. An NQR line leaves out the hyperfine field of that order, which would split it.", "Where the asymmetry is near 1, Vzz's sign and axis say little.", "The remaining notes are on the crystal's structure and ground state.", "In its magnetic order, a distortion shifts atoms by up to 0.01 Å, which is averaged out in the structure that is given.", "Without a U, the gap in r²SCAN of a compound with moments on an open d shell can be several times too narrow."]}, "run_times": {"this_property": ["r²SCAN single point with electric field gradients (52 atoms, 128 k-points, spin-polarised): 8.5 min on 16 vCPUs (AMD EPYC).", "r²SCAN single point (52 atoms, 128 k-points, spin-polarised): 9.9 min on 16 vCPUs (AMD EPYC).", "Together these used 4.9 vCPU-hours."]}}